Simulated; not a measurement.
{"formula": "CrO2", "space_group": "C2/m", "property": "band gap", "method": {"name": "HSE06, without phonons or spin–orbit coupling", "program": "dft", "known_error": "In our tests on 44 magnetic insulators of 3d metals, HSE06 missed the measured gap, mostly an edge of absorption, by 0.7 eV on average, and was usually too wide."}, "notes": ["The least direct gap is taken within one spin.", "HSE06's band edges were sought on its k-mesh, at points where the ground state's bands lie at or near their edges, and where its own levels pointed to a narrower gap. So a place that symmetry doesn't fix is usually taken from those bands, and is only rough.", "HSE06 can hold up moments and open a false gap in a compound that is really a metal, as many with one d electron or a mixed valence are.", "Coordinates of k are in the reciprocal axes of the conventional cell.", "The remaining notes are on the crystal's structure and ground state.", "r²SCAN+U can choose the wrong magnetic order, or give one to a crystal that really has none."], "caution": "The crystal's structure or ground state is in some doubt; see the notes after the results.", "structure": {"cell": {"a": 13.63, "b": 2.934, "c": 4.506, "beta": 89.96}, "sites": [["Cr", "2a", 0, 0, 0], ["Cr", "4i", 0.3431, 0, 0.5032], ["O", "4i", 0.0999, 0, 0.7068], ["O", "4i", 0.2231, 0, 0.3009], ["O", "4i", 0.4385, 0, 0.7973]], "relaxed_in": "r²SCAN+U (U = 1 eV on Cr)", "starting_structure": "a calculated one from the Open Quantum Materials Database"}, "values": {"band_gap_eV": 0.29, "gap_type": "indirect", "valence_top_at": "near k = (0, 0.44, 0)", "conduction_bottom_at": "near k = (1, 0.11, 0)", "least_direct_gap_eV": 0.81, "least_direct_gap_at": "near k = (0.94, 0.28, −0.01)", "sizes_of_the_largest_moments_within_atomic_spheres_μB": {"Cr": 1.86, "O": 0.11}}, "ground_state": {"method": "r²SCAN+U", "program": "dft", "energy_above_hull_meV_per_atom": 54, "band_gap_eV": 0.0, "magnetic_order": "ferromagnetic"}, "notes_on_the_results": {"notes": ["Both edges belong to the majority spin.", "The remaining notes are on the crystal's structure and ground state.", "The crystal lies 54 meV per atom above another structure of this formula, one from the Materials Project in space group P4_2/mnm.", "The crystal comes out as a metal with its U, which suits insulators: a U favours moments, and an order of charges or orbitals that would open a gap can be missed."]}, "run_times": {"this_property": ["HSE06 single point with band energies, 5 runs (9 atoms, 162 k-points, spin-polarised): from 25 s (bands at 15 k-points) to 46 s (bands at 9 k-points) on 16 vCPUs, summing to 2.7 min.", "PBEsol+U single point, 6 runs (9 atoms, 35 k-points, spin-polarised): 5 to 9 s each on 4 vCPUs (Intel Xeon), summing to 42 s.", "PBEsol+U search for the lowest filling of the orbitals (9 atoms, 35 k-points, spin-polarised, light settings): 8 s on 4 vCPUs (Intel Xeon).", "Together these used 47 vCPU-minutes."]}}